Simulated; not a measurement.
{"material": "amorphous SiO₂/largely crystalline HfO₂ with an oxide layer of 75% Y and 25% P", "family": "dipole layers between amorphous silica and largely crystalline hafnia", "design": {"dopant": "P", "codopant": "Y", "share": 75}, "added_cations_1e14_per_cm2": {"P": 1.81, "Y": 5.44}, "method": "Learned potentials made this structure. NEP89 quenched the two films, and PET-MAD relaxed them, and then, with every mass set to 25 u, melted the middle of the stack at 5000 K, held it at 3200 K for 4.5 ps, cooled it to 1400 K in 9 ps and then to 100 K, and relaxed it. r²SCAN at 500 eV (PAW, Γ point, dipole correction) then relaxed it for up to 12 steps, towards 0.12 eV/Å. Atoms tagged 0 stayed where the potentials put them, and those tagged 2 moved as one body. The undoped stacks' and crystalline oxides' values were calculated beforehand in the DFT code, with the same PAW files. A threshold shift is the vacuum step of a blank, which is the same stack with a layer of HfO₂, less this stack's. In trials with P alone, no chain of bonds joined the silica to the hafnia in 3 of 16 cells. The shift of such a cell is that of two separate faces with the oxide between them, and not of a bonded gate stack.", "check_against_measurements": "This method missed its check: for six elements, differences between mean shifts were 0.32 V off, where 0.25 was allowed and predicting no change gives 0.44. That supports a large change's direction, and not its size. The other quantities are unchecked. No measured shift was compared for P. Measured with Y alone, in other stacks: −0.14 V for 0.1 nm of its oxide, and −0.22 V for 0.7 nm (Zheng et al., IEEE Transactions on Electron Devices, 2022).", "limits": "There is no silicon channel, gate metal or fixed charge, and the layer was put at the interface by hand. The potentials have no explicit long-range electrostatics. PET-MAD's energies favour large dipoles more than r²SCAN's do, so it probably exaggerates differences between layers. The slab's free faces can set its gap. The melt's height is fixed by an assumed volume for each oxide, which the added thickness mostly repeats.", "note": "This is one small glass. Its step scatters from glass to glass by 0.6 to 1.2 V, depending on the layer, so only the mean of many is a prediction. A state's shares are as the DFT code divides it among the atoms, and another division would give other shares.", "zero_of_the_shifts": "The blank only adds HfO₂ to HfO₂, which should shift nothing, yet its vacuum step lies 0.26 ± 0.05 V from that of the stack with no layer, for an unknown cause. So the zero of these shifts is unsure by about that much, and those from the blank were mostly more negative than the measured ones.", "threshold_shift_of_all_cells_V": {"mean": -0.339, "standard_error": 0.076, "cells": 128, "mean_from_the_stack_with_no_layer": -0.074}, "r2SCAN": {"vacuum_step_hafnia_less_silica_eV": 0.627, "slab_gap_eV": 2.621, "highest_filled_state_shares": {"O": 0.95, "Si": 0.0, "Hf": 0.05, "Y": 0.0, "P": 0.0}, "lowest_empty_state_shares": {"O": 0.54, "Si": 0.43, "Hf": 0.0, "Y": 0.02, "P": 0.0}, "threshold_shift_V": -1.903, "largest_force_left_eV_per_angstrom": 0.126, "dopants": {"P": {"effective_coordination_number": 3.93, "oxygen_bond_angstrom": 1.534, "share_of_its_oxygens_on_Si": 0.25, "share_of_its_oxygens_on_Hf": 0.12}, "Y": {"effective_coordination_number": 5.01, "oxygen_bond_angstrom": 2.255, "share_of_its_oxygens_on_Si": 0.4, "share_of_its_oxygens_on_Hf": 0.4}}, "Si_O_Si_bridges": 42, "oxygens_on_one_Si": 11, "O_O_bonds": 0}, "structure_from_the_learned_potentials": {"cell_angstrom": [10.5, 10.5, 29.0], "elements": "O O O O O O Si O Si Si Si O O O O O Si Si Si O O O O O O Si Si Si O O O Si O O O O Si O O O O Si O O O O Si Si O O Si Si O O Si O O O O O Si Si Si Si O O O Si O O O Si O O Hf O O Hf Hf Hf O O O Hf O O O O Hf O O O Hf O O Hf O O O O Hf O Hf O O Hf O O O O O O Hf Hf Hf O Hf Hf O O O Hf Hf O Hf O O O Hf O Hf O O O O O O O O Hf Hf O O Hf O O Y O Y O O O P O Y O O Y O O Y O P O Y O", "tags": "0100011001001011101011011001110111101000011011110111000011000001101010102222111211211221221221212221112212222111221111111222111212112121212222111111111111111111111111", "positions_angstrom": [[2.609, 7.785, 8.062], [6.478, 5.369, 11.281], [5.663, 5.964, 8.279], [4.306, 8.141, 6.114], [8.296, 1.01, 5.951], [7.363, 7.971, 12.044], [9.106, 2.597, 10.878], [8.242, 5.737, 7.274], [5.286, 4.387, 8.213], [9.76, 4.812, 12.703], [10.488, 8.053, 6.228], [6.395, 3.799, 7.204], [6.268, 4.326, 14.655], [2.153, 3.563, 5.494], [5.324, 3.668, 9.657], [0.997, 9.651, 9.515], [1.688, 5.657, 10.912], [8.825, 5.439, 5.788], [1.238, 8.091, 8.949], [3.838, 4.085, 7.551], [3.486, 0.72, 16.343], [3.16, 5.907, 11.563], [0.274, 1.742, 5.784], [7.506, 2.804, 10.695], [8.146, 10.07, 13.903], [6.728, 1.001, 6.281], [0.624, 3.317, 6.028], [7.114, 8.847, 13.473], [7.707, 6.939, 9.598], [9.641, 1.054, 10.556], [6.477, 1.127, 7.909], [5.487, 0.402, 8.957], [0.763, 5.143, 12.129], [5.027, 0.571, 10.417], [5.477, 3.161, 12.302], [6.797, 8.0, 7.298], [0.818, 3.388, 9.13], [1.538, 8.068, 5.71], [9.853, 0.628, 7.979], [2.889, 5.972, 6.039], [6.051, 10.086, 5.857], [3.585, 5.963, 13.131], [1.306, 1.821, 9.323], [4.785, 4.361, 5.134], [9.87, 1.28, 15.375], [1.811, 4.459, 9.813], [5.146, 3.587, 13.844], [0.203, 0.598, 9.367], [9.567, 6.902, 5.49], [9.836, 3.526, 9.764], [8.716, 0.104, 15.394], [7.596, 6.588, 11.212], [9.976, 4.324, 5.458], [4.895, 9.647, 8.179], [7.15, 6.618, 8.092], [6.222, 2.207, 5.297], [4.821, 6.828, 13.54], [1.2, 7.037, 10.172], [7.487, 4.775, 5.025], [0.604, 3.731, 7.583], [3.409, 4.463, 6.017], [5.507, 8.925, 6.86], [6.265, 3.812, 5.583], [6.237, 3.783, 11.012], [5.67, 9.544, 13.261], [0.049, 7.833, 7.88], [9.484, 3.222, 12.317], [2.859, 7.511, 6.479], [8.896, 5.842, 11.788], [9.984, 9.557, 5.879], [9.664, 9.341, 15.921], [9.77, 0.587, 6.372], [8.952, 3.635, 21.961], [1.959, 8.886, 21.968], [7.202, 10.3, 22.446], [3.702, 1.24, 23.975], [0.276, 4.801, 20.261], [3.764, 0.868, 18.539], [1.992, 3.395, 19.835], [5.454, 2.387, 23.549], [1.96, 7.163, 18.3], [7.249, 4.767, 20.315], [3.707, 8.931, 23.926], [0.134, 0.876, 18.85], [0.104, 7.672, 13.787], [1.955, 6.164, 22.158], [7.205, 6.491, 23.97], [0.206, 7.545, 20.085], [7.203, 5.05, 22.445], [1.954, 3.636, 21.964], [7.266, 7.775, 14.691], [5.457, 3.633, 21.962], [3.703, 10.299, 22.45], [7.253, 2.223, 19.911], [8.953, 8.884, 21.964], [7.25, 6.027, 18.593], [0.205, 6.49, 23.972], [5.452, 0.912, 22.16], [7.204, 1.241, 23.971], [8.96, 4.713, 18.394], [0.252, 6.054, 18.621], [2.032, 4.638, 18.207], [8.953, 2.388, 23.546], [3.705, 3.682, 23.92], [3.766, 7.571, 19.973], [1.956, 7.635, 23.55], [1.954, 0.914, 22.16], [0.203, 1.242, 23.973], [3.706, 6.489, 23.971], [3.735, 2.278, 20.036], [5.571, 7.248, 18.104], [3.676, 4.8, 20.263], [0.204, 10.301, 22.449], [3.704, 5.05, 22.444], [8.963, 8.649, 19.835], [1.977, 8.58, 15.196], [5.505, 3.366, 19.811], [3.792, 6.057, 18.55], [9.058, 7.293, 18.166], [2.851, 0.698, 13.965], [5.429, 2.014, 18.202], [5.455, 7.636, 23.546], [1.954, 2.387, 23.548], [0.203, 8.932, 23.924], [5.513, 8.647, 19.771], [3.586, 10.086, 20.169], [7.632, 5.724, 16.51], [8.954, 0.911, 22.158], [1.946, 8.644, 19.761], [5.452, 8.884, 21.961], [7.155, 0.737, 18.392], [7.245, 7.502, 20.022], [5.455, 6.162, 22.156], [1.883, 1.908, 18.35], [7.201, 8.933, 23.921], [0.255, 10.042, 20.369], [7.204, 3.684, 23.922], [7.158, 10.026, 20.262], [0.201, 3.683, 23.919], [0.204, 5.051, 22.446], [8.954, 7.636, 23.549], [8.955, 6.163, 22.158], [1.591, 9.934, 18.116], [8.942, 3.371, 19.876], [5.44, 10.024, 18.314], [9.146, 2.19, 18.112], [5.739, 6.324, 15.522], [2.316, 2.677, 15.404], [9.238, 7.184, 15.628], [2.301, 8.567, 12.708], [9.513, 4.939, 14.279], [3.728, 4.442, 13.77], [1.588, 7.891, 13.895], [7.504, 0.56, 16.376], [3.934, 10.04, 12.403], [5.546, 4.77, 18.401], [3.812, 5.848, 16.487], [1.138, 10.396, 15.934], [4.724, 2.196, 14.646], [2.231, 6.413, 14.023], [2.094, 4.83, 15.9], [8.985, 10.141, 18.502], [3.36, 1.613, 15.104], [0.187, 2.281, 20.26], [8.904, 3.905, 16.268], [0.093, 5.533, 16.544]]}, "structure_after_r2SCAN": {"cell_angstrom": [10.5, 10.5, 29.0], "elements": "O O O O O O Si O Si Si Si O O O O O Si Si Si O O O O O O Si Si Si O O O Si O O O O Si O O O O Si O O O O Si Si O O Si Si O O Si O O O O O Si Si Si Si O O O Si O O O Si O O Hf O O Hf Hf Hf O O O Hf O O O O Hf O O O Hf O O Hf O O O O Hf O Hf O O Hf O O O O O O Hf Hf Hf O Hf Hf O O O Hf Hf O Hf O O O Hf O Hf O O O O O O O O Hf Hf O O Hf O O Y O Y O O O P O Y O O Y O O Y O P O Y O", "tags": "0100011001001011101011011001110111101000011011110111000011000001101010102222111211211221221221212221112212222111221111111222111212112121212222111111111111111111111111", "positions_angstrom": [[2.609, 7.785, 8.062], [6.694, 5.386, 11.191], [5.663, 5.964, 8.279], [4.306, 8.141, 6.114], [8.296, 1.01, 5.951], [7.708, 8.008, 11.907], [9.233, 2.588, 10.842], [8.242, 5.737, 7.274], [5.286, 4.387, 8.213], [9.985, 4.809, 12.538], [10.488, 8.053, 6.228], [6.395, 3.799, 7.204], [6.674, 4.682, 14.252], [2.153, 3.563, 5.494], [5.39, 3.679, 9.643], [1.016, 9.618, 9.479], [1.881, 5.597, 10.763], [8.825, 5.439, 5.788], [1.243, 8.065, 8.948], [3.838, 4.085, 7.551], [3.937, 0.82, 15.997], [3.378, 5.938, 11.3], [0.274, 1.742, 5.784], [7.669, 2.837, 10.503], [8.743, 10.166, 13.562], [6.728, 1.001, 6.281], [0.624, 3.317, 6.028], [7.612, 9.011, 13.27], [7.801, 6.978, 9.521], [9.757, 1.05, 10.544], [6.477, 1.127, 7.909], [5.569, 0.342, 8.986], [1.013, 5.005, 11.983], [5.24, 0.42, 10.475], [5.727, 3.163, 12.197], [6.797, 8.0, 7.298], [0.966, 3.343, 9.091], [1.538, 8.068, 5.71], [9.853, 0.628, 7.979], [2.889, 5.972, 6.039], [6.051, 10.086, 5.857], [3.842, 6.195, 12.841], [1.402, 1.761, 9.206], [4.785, 4.361, 5.134], [10.389, 1.406, 15.003], [2.034, 4.395, 9.673], [5.513, 3.82, 13.657], [0.266, 0.572, 9.336], [9.567, 6.902, 5.49], [10.044, 3.527, 9.806], [9.244, 0.237, 15.056], [7.829, 6.597, 11.119], [9.976, 4.324, 5.458], [4.895, 9.647, 8.179], [7.15, 6.618, 8.092], [6.222, 2.207, 5.297], [4.933, 7.303, 13.143], [1.218, 6.927, 10.084], [7.487, 4.775, 5.025], [0.604, 3.731, 7.583], [3.409, 4.463, 6.017], [5.507, 8.925, 6.86], [6.265, 3.812, 5.583], [6.422, 3.802, 10.903], [6.226, 9.787, 13.159], [0.049, 7.833, 7.88], [9.55, 3.227, 12.286], [2.859, 7.511, 6.479], [9.158, 5.827, 11.577], [9.984, 9.557, 5.879], [10.174, 9.489, 15.635], [9.77, 0.587, 6.372], [9.424, 3.761, 21.564], [2.431, 9.012, 21.571], [7.674, 10.426, 22.049], [4.174, 1.366, 23.578], [0.758, 4.918, 19.874], [4.201, 0.987, 18.174], [2.468, 3.52, 19.463], [5.926, 2.513, 23.152], [2.416, 7.318, 17.923], [7.696, 4.874, 19.93], [4.179, 9.057, 23.529], [0.616, 1.033, 18.477], [0.34, 7.798, 13.492], [2.427, 6.29, 21.761], [7.677, 6.616, 23.573], [0.66, 7.679, 19.712], [7.676, 5.175, 22.048], [2.426, 3.762, 21.567], [7.699, 7.969, 14.51], [5.929, 3.759, 21.565], [4.175, 10.425, 22.053], [7.749, 2.357, 19.44], [9.426, 9.01, 21.567], [7.689, 6.158, 18.257], [0.677, 6.616, 23.576], [5.924, 1.038, 21.764], [7.676, 1.367, 23.574], [9.416, 4.907, 18.07], [0.721, 6.2, 18.279], [2.499, 4.785, 17.84], [9.425, 2.513, 23.149], [4.177, 3.808, 23.523], [4.229, 7.684, 19.594], [2.428, 7.761, 23.153], [2.426, 1.04, 21.763], [0.675, 1.368, 23.576], [4.178, 6.614, 23.574], [4.198, 2.393, 19.664], [6.016, 7.377, 17.694], [4.143, 4.916, 19.868], [0.676, 10.427, 22.052], [4.176, 5.175, 22.048], [9.423, 8.81, 19.446], [2.406, 8.878, 14.564], [5.965, 3.488, 19.42], [4.232, 6.188, 18.18], [9.515, 7.463, 17.793], [3.511, 0.9, 13.58], [5.863, 2.134, 17.814], [5.927, 7.762, 23.149], [2.426, 2.513, 23.151], [0.675, 9.058, 23.527], [5.959, 8.776, 19.391], [4.068, 10.198, 19.785], [8.026, 5.858, 16.208], [9.426, 1.037, 21.761], [2.408, 8.779, 19.388], [5.924, 9.01, 21.565], [7.56, 0.838, 17.999], [7.698, 7.649, 19.645], [5.927, 6.287, 21.759], [2.354, 2.064, 17.961], [7.674, 9.059, 23.524], [0.729, 10.162, 19.966], [7.676, 3.81, 23.526], [7.594, 10.161, 19.853], [0.673, 3.809, 23.523], [0.676, 5.177, 22.049], [9.427, 7.762, 23.152], [9.427, 6.289, 21.762], [2.093, 10.087, 17.747], [9.429, 3.507, 19.496], [5.886, 10.129, 17.898], [9.746, 2.42, 17.688], [6.147, 6.576, 15.28], [2.676, 2.734, 15.05], [9.643, 7.316, 15.419], [2.429, 8.519, 12.14], [9.817, 5.061, 14.09], [4.132, 4.734, 13.543], [1.814, 8.015, 13.444], [8.008, 0.714, 15.994], [4.359, 9.701, 12.44], [5.99, 4.897, 18.013], [4.208, 6.015, 16.108], [1.618, 10.592, 15.585], [5.153, 2.554, 14.641], [2.462, 6.551, 13.714], [2.505, 4.926, 15.572], [9.436, 10.342, 18.149], [3.829, 1.77, 14.8], [0.663, 2.397, 19.905], [9.351, 4.019, 16.006], [0.553, 5.68, 16.218]]}, "run_times": ["melt and quench of 2 cells with the learned potential PET-MAD, 64 runs (166 atoms): 2,109 to 5,119 s each on 4 vCPUs (AMD EPYC, Intel Xeon).", "r²SCAN relaxation, 128 runs (166 atoms): 110 to 1,414 s each on 16 vCPUs (AMD EPYC, Intel Xeon).", "HSE06 single point, 4 runs (166 atoms): 738 to 1,141 s each on 16 vCPUs (Intel Xeon)."]}